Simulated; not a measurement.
{"formula": "PbSn2Cl6", "space_group": "P2_1/c", "property": "phonon spectrum", "method": {"name": "harmonic phonons by finite displacements in r²SCAN+rVV10", "program": "Our DFT code for the forces and phonopy 4.13 for the interpolation, with our own scripts for the force constants and sums", "known_error": "In our tests of r²SCAN, 11 of 136 crystals with a measured structure had an imaginary mode, and in 7 crystals whose lowest mode was at 20i to 73i cm⁻¹, VASP's lay within 9 cm⁻¹ of it."}, "notes": ["The force constants are from frozen waves at 8 distinct wavevectors, on a superlattice that is at least 9 Å across.", "The LO–TO splitting is from Born charges and ε∞ found by perturbation theory in our DFT code with r²SCAN.", "The optical frequencies at Γ are without the shift of the longitudinal modes.", "The zone's boundary is listed only where a wave doubles the cell.", "The dispersion's lines are in the reciprocal axes of the conventional cell, and run from Γ up to the wave that doubles the primitive cell. A point with * is interpolated, which is least sure for the lowest branches, and can make a real mode imaginary. At ζ = 0 the longitudinal modes have their shift for that direction. On a superlattice under 10 Å across, a low mode with * can be off by half or more, as one was in our test of HfVGe.", "A negative frequency is an imaginary one.", "Wavevectors q are in the reciprocal axes of the conventional cell.", "The vibrations are calculated without spin–orbit coupling, which can shift them with such heavy atoms.", "The remaining notes are on the crystal's structure and ground state.", "Without spin–orbit coupling, the gap in r²SCAN+rVV10 of a halide of Tl or Pb is typically about 10% too narrow.", "With spin–orbit coupling a gap in r²SCAN+rVV10 is usually too narrow, so it needn't be nearer the real one than the gap without."], "caution": "Some of these results are doubtful; see the notes after them.", "structure": {"cell": {"a": 7.641, "b": 4.846, "c": 15.166, "beta": 119.6}, "sites": [["Pb", "2a", 0, 0, 0], ["Sn", "4e", 0.3283, 0.0994, 0.8325], ["Cl", "4e", 0.0943, 0.7684, 0.3567], ["Cl", "4e", 0.2919, 0.754, 0.6884], ["Cl", "4e", 0.383, 0.245, 0.0449]], "relaxed_in": "r²SCAN+rVV10", "starting_structure": "a calculated one from the Alexandria database"}, "values": {"has_imaginary_modes": true, "most_imaginary_frequency_cm-1": -22, "most_imaginary_at": "q = (1/2, 0, 1/2)", "highest_frequency_cm-1": 254, "optical_frequencies_at_gamma_cm-1": [-16, -16, 30, 38, 44, 47, 48, 57, 64, 71, 73, 74, 77, 77, 82, 83, 84, 84, 89, 94, 97, 99, 102, 107, 113, 116, 121, 131, 138, 139, 139, 141, 142, 152, 158, 160, 166, 167, 169, 171, 172, 180, 182, 188, 191, 201, 226, 230, 230, 233, 252], "highest_longitudinal_frequency_at_gamma_cm-1": 254, "frequencies_at_zone_boundary_cm-1": {"q = (1/2, 0, 1/2)": [-22, -22, 28, 28, 36, 36, 41, 41, 54, 54, 58, 58, 61, 61, 69, 69, 79, 79, 88, 88, 93, 93, 100, 100, 105, 105, 113, 113, 124, 124, 134, 134, 140, 140, 149, 149, 157, 157, 167, 167, 169, 169, 175, 175, 183, 183, 194, 194, 226, 226, 234, 234, 240, 240], "q = (1/2, 0, 0)": [-17, -16, 26, 29, 37, 39, 40, 44, 52, 58, 58, 59, 64, 67, 67, 69, 81, 81, 83, 90, 91, 95, 98, 99, 103, 113, 116, 118, 120, 122, 131, 134, 142, 144, 146, 146, 154, 155, 155, 168, 168, 172, 176, 178, 184, 186, 193, 200, 226, 229, 232, 233, 239, 240], "q = (0, 0, 1/2)": [-14, -14, 19, 19, 25, 25, 40, 40, 53, 53, 57, 57, 70, 70, 75, 75, 81, 81, 86, 86, 94, 94, 101, 101, 106, 106, 116, 116, 124, 124, 134, 134, 137, 137, 143, 143, 155, 155, 161, 161, 170, 170, 178, 178, 187, 187, 195, 195, 226, 226, 232, 232, 251, 251], "q = (1/2, 1/2, 0)": [19, 19, 31, 31, 37, 37, 42, 42, 47, 47, 54, 54, 68, 68, 71, 71, 73, 73, 82, 82, 88, 88, 98, 98, 103, 103, 110, 110, 115, 115, 126, 126, 138, 138, 140, 140, 153, 153, 161, 161, 168, 168, 172, 172, 178, 178, 183, 183, 204, 204, 234, 234, 239, 239], "q = (1/2, 1/2, 1/2)": [20, 20, 31, 31, 38, 38, 44, 44, 48, 48, 51, 51, 69, 69, 71, 71, 73, 73, 84, 84, 90, 90, 100, 100, 107, 107, 109, 109, 118, 118, 129, 129, 135, 135, 139, 139, 150, 150, 161, 161, 166, 166, 176, 176, 178, 178, 184, 184, 208, 208, 219, 219, 247, 247], "q = (0, 1/2, 1/2)": [22, 22, 28, 28, 40, 40, 48, 48, 55, 55, 62, 62, 64, 64, 71, 71, 75, 75, 84, 84, 85, 85, 100, 100, 106, 106, 117, 117, 123, 123, 123, 123, 142, 142, 144, 144, 147, 147, 155, 155, 169, 169, 174, 174, 174, 174, 182, 182, 207, 207, 234, 234, 237, 237], "q = (0, 1/2, 0)": [26, 26, 31, 31, 38, 38, 41, 41, 50, 50, 64, 64, 68, 68, 73, 73, 74, 74, 82, 82, 89, 89, 105, 105, 114, 114, 117, 117, 118, 118, 122, 122, 140, 140, 143, 143, 150, 150, 156, 156, 168, 168, 172, 172, 176, 176, 187, 187, 207, 207, 220, 220, 246, 246]}, "dispersion_cm-1": {"(ζ, 0, 0)": {"ζ = 0": [-16, -16, 0, 0, 0, 30, 38, 44, 47, 48, 57, 71, 73, 74, 75, 77, 79, 82, 83, 84, 89, 94, 97, 99, 102, 107, 113, 115, 121, 131, 137, 138, 139, 141, 142, 148, 152, 160, 166, 166, 167, 171, 171, 172, 182, 188, 191, 201, 226, 230, 230, 233, 238, 252], "ζ = 1/4*": [-15, -13, 17, 19, 31, 37, 39, 46, 48, 53, 55, 62, 65, 68, 71, 74, 79, 80, 84, 88, 92, 92, 99, 105, 105, 110, 111, 115, 122, 128, 132, 132, 141, 143, 147, 148, 152, 156, 162, 166, 168, 170, 176, 179, 184, 186, 190, 198, 225, 229, 231, 235, 238, 248], "ζ = 1/2": [-17, -16, 26, 29, 37, 39, 40, 44, 52, 58, 58, 59, 64, 67, 67, 69, 81, 81, 83, 90, 91, 95, 98, 99, 103, 113, 116, 118, 120, 122, 131, 134, 142, 144, 146, 146, 154, 155, 155, 168, 168, 172, 176, 178, 184, 186, 193, 200, 226, 229, 232, 233, 239, 240]}, "(0, ζ, 0)": {"ζ = 0": [-16, -16, 0, 0, 0, 31, 39, 44, 47, 48, 57, 64, 71, 74, 77, 77, 80, 83, 84, 84, 84, 89, 94, 97, 99, 102, 107, 113, 115, 121, 131, 138, 139, 139, 141, 142, 158, 160, 166, 167, 169, 171, 172, 180, 182, 185, 188, 201, 203, 226, 230, 233, 252, 254], "ζ = 1/4*": [14, 20, 22, 24, 28, 31, 36, 45, 47, 50, 65, 68, 69, 71, 71, 73, 78, 79, 81, 88, 90, 92, 94, 98, 100, 106, 109, 115, 117, 123, 125, 131, 134, 140, 146, 146, 152, 158, 159, 164, 165, 171, 171, 178, 181, 182, 184, 197, 202, 220, 225, 228, 241, 252], "ζ = 1/2": [26, 26, 31, 31, 38, 38, 41, 41, 50, 50, 64, 64, 68, 68, 73, 73, 74, 74, 82, 82, 89, 89, 105, 105, 114, 114, 117, 117, 118, 118, 122, 122, 140, 140, 143, 143, 150, 150, 156, 156, 168, 168, 172, 172, 176, 176, 187, 187, 207, 207, 220, 220, 246, 246]}, "(0, 0, ζ)": {"ζ = 0": [-16, -16, 0, 0, 0, 30, 38, 44, 47, 51, 63, 71, 73, 74, 76, 77, 82, 82, 83, 84, 89, 94, 97, 99, 99, 107, 111, 113, 121, 131, 131, 138, 139, 141, 142, 144, 152, 160, 164, 166, 167, 171, 172, 178, 182, 188, 191, 201, 226, 227, 230, 233, 250, 252], "ζ = 1/4*": [-15, -15, 11, 12, 20, 28, 38, 40, 49, 54, 60, 65, 71, 72, 75, 76, 80, 82, 85, 86, 90, 96, 98, 100, 101, 106, 114, 115, 122, 129, 131, 137, 138, 139, 143, 143, 152, 160, 161, 162, 169, 173, 176, 177, 185, 188, 191, 199, 226, 226, 231, 233, 251, 252], "ζ = 1/2": [-14, -14, 19, 19, 25, 25, 40, 40, 53, 53, 57, 57, 70, 70, 75, 75, 81, 81, 86, 86, 94, 94, 101, 101, 106, 106, 116, 116, 124, 124, 134, 134, 137, 137, 143, 143, 155, 155, 161, 161, 170, 170, 178, 178, 187, 187, 195, 195, 226, 226, 232, 232, 251, 251]}}, "density_of_states": {"bin_width_cm-1": 20, "percent_of_modes": [2, 9, 9, 11, 11, 11, 9, 9, 11, 6, 3, 5, 3], "percent_imaginary": 1.4}, "mean_frequency_cm-1": null, "zero_point_energy_meV_per_atom": null, "vibrational_entropy_J_per_K_mol_atoms": null, "isochoric_heat_capacity_J_per_K_mol_atoms": null}, "ground_state": {"method": "r²SCAN+rVV10", "program": "our DFT code", "energy_above_hull_meV_per_atom": 32, "magnetic_order": "none"}, "notes_on_the_results": {"notes": ["There are imaginary modes at 4 of the 8 wavevectors that were calculated. The lowest calculated mode is 22i cm⁻¹ at q = (1/2, 0, 1/2). It has 68% of its kinetic energy on Pb and 29% on Cl. Pb moves furthest. So the crystal would probably distort at 0 K, unless zero-point motion prevents it. Heat can make such a structure stable, which harmonic phonons can't show.", "The sums over the modes don't count as values, since they need every mode to be real. With every imaginary mode, which is 1.4% of all, taken as a real one of the same size, the sums over the zone give a mean frequency of 118 cm⁻¹, a zero-point energy of 21.9 meV per atom, and at 298 K an entropy of 44.2 and a heat capacity of 24.1 J/(K·mol of atoms).", "The remaining notes are on the crystal's structure and ground state.", "The crystal's relaxation moved far from the starting structure."]}, "run_times": {"this_property": ["Our DFT code, r²SCAN+rVV10 single point, 132 runs: from 10 s (18 atoms, 48 k-points) to 84 s (36 atoms, 24 k-points) on 16 vCPUs (Intel Xeon), summing to 61 min.", "Our DFT code, r²SCAN DFPT permittivity and Born charges with their ground state (18 atoms, 30 k-points, further k-points of its own for the field's response): 16 s on 16 vCPUs (Intel Xeon).", "phonopy, phonon spectrum and thermal properties from given force constants (18 atoms): 4 s on 4 vCPUs (AMD EPYC).", "phonopy, phonon density of states from given force constants (18 atoms): 2 s on 4 vCPUs (AMD EPYC).", "phonopy, phonon dispersion from given force constants (18 atoms): 2 s on 4 vCPUs (AMD EPYC).", "Together these used 16 vCPU-hours."]}}